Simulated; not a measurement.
{"formula": "Sc8Sn", "space_group": "I4/mmm", "property": "electric field gradients and quadrupole couplings", "method": {"name": "r²SCAN", "program": "dft", "known_error": "In our tests on 74 crystals, none a known magnet or with a U, 83 quadrupole couplings lay typically 10% from the measured ones, but small ones can be far off, and in four salts with nearly degenerate d orbitals Fe's Mössbauer splittings were mostly 1.6 to 3 times too large."}, "notes": ["The gradients are for atoms at rest. Vzz is the tensor's principal value of largest size. A coupling is the size of eQVzz/h, for the isotope's tabulated quadrupole moment Q (Stone, IAEA, INDC(NDS)-0833, 2021). A site's number counts its element's sites in the structure's order.", "Spin–orbit coupling is left out, which can move the gradients at and beside Sn. In our tests it moved some heavy elements' by next to nothing, and Bi's in Bi₂Se₃ by over half.", "The gradients are those of the magnetic state, whose order, uneven filling of the orbitals or slight distortion can give a site a gradient or an asymmetry that the structure's symmetry forbids. Where it makes a site's atoms differ, the largest is given. An NQR line leaves out the hyperfine field of that order, which would split it.", "The remaining notes are on the crystal's structure and ground state.", "r²SCAN can give a metal moments that are too large, or that the real one lacks, and can choose the wrong order."], "caution": "Some of these results are doubtful; see the notes after them.", "values": {"sites": {"Sc1": {"Vzz_1e21_V_per_m2": 0.71, "asymmetry": 0.06, "Vzz_axis": "along c", "isotope": "45Sc", "quadrupole_coupling_size_MHz": 3.78, "highest_NQR_line_MHz": 0.81}, "Sc2": {"Vzz_1e21_V_per_m2": 0.29, "asymmetry": 0.42, "Vzz_axis": "at right angles to c (along its bonds to Sc and Sn)", "isotope": "45Sc", "quadrupole_coupling_size_MHz": 1.55, "highest_NQR_line_MHz": 0.326}, "Sn": {"Vzz_1e21_V_per_m2": -4.61, "asymmetry": 0.0}}}, "structure": {"cell": {"a": 9.857, "c": 4.488}, "sites": [["Sc", "8h", 0.3401, 0.3401, 0], ["Sc", "8i", 0.329, 0, 0], ["Sn", "2a", 0, 0, 0]], "relaxed_in": "r²SCAN", "starting_structure": "a calculated one from the Alexandria database"}, "ground_state": {"method": "r²SCAN", "program": "dft", "energy_above_hull_meV_per_atom": 66, "magnetic_order": "antiferromagnetic", "kind_of_order_is_decided_in_this_method": false}, "notes_on_the_results": {"notes": ["At Sn, a coarser mesh of k-points may change the gradient by up to a quarter, or by 0.04 × 10²¹ V/m² where it is small.", "The remaining notes are on the crystal's structure and ground state.", "The magnetic order is undecided, since the lowest states are too close to rank with confidence."]}, "run_times": {"this_property": ["r²SCAN single point with electric field gradients, 2 runs (18 atoms, spin-polarised): 34 s (275 k-points) and 51 s (448 k-points) on 16 vCPUs (AMD EPYC)."]}}